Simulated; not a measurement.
{"formula": "VZn6", "space_group": "Fm-3m", "property": "Bader charges", "method": {"name": "r²SCAN, with Bader's analysis of the density", "program": "our DFT code", "known_error": "In our tests on over 100 crystals, our DFT code's and VASP's mean charges of an element differed by 0.01 e in the median, and by about 0.3 e at most, in perchlorates, where our DFT code's match a calculation with all the electrons."}, "notes": ["A Bader charge is not an oxidation state: in a salt it's usually smaller, and in an alloy it also counts how the atoms share the space.", "Our own script averages the atoms' charges, and gives any maximum of the density on a bond between two like atoms of a non-metal or metalloid to those atoms.", "Electrons between the atoms, as in an electride, count as an atom's unless the density has a maximum there.", "The remaining notes are on the crystal's structure and ground state.", "r²SCAN can give a metal moments that are too large, or that the real one lacks, and can choose the wrong order."], "structure": {"cell": {"a": 7.578}, "sites": [["V", "4a", 0, 0, 0], ["Zn", "24d", 0, 0.25, 0.25]], "relaxed_in": "r²SCAN", "starting_structure": "a calculated one, made by putting other elements into a structure from the Materials Project or the Crystallography Open Database and relaxing it with the learned potential PET-OMat"}, "values": {"mean_charges_e": {"V": 0.82, "Zn": -0.14}, "mean_basin_volumes_Å3": {"V": 11.7, "Zn": 16.2}}, "ground_state": {"method": "r²SCAN", "program": "our DFT code", "energy_above_hull_meV_per_atom": 44, "magnetic_order": "ferromagnetic"}, "run_times": {"this_property": ["Our DFT code, r²SCAN single point with Bader charges (7 atoms, 9×9×9 k-mesh, spin-polarised): 47 s on 4 vCPUs (AMD EPYC)."]}}